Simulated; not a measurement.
{"series": "on β-Si₃N₄(0001) with 6.0 NH₂ and 6.0 NH per nm²: M(NEtMe)₄ binds at N–H and loses NEtMe as HNEtMe", "what_changes": "the central atom M", "about": "These values are gathered from the members' own records, and the series may have further members that aren't given here. A pair of members is compared in the methods that have both. The methods disagree on it if two put it in opposite orders, each by more than any stated margin, and it's otherwise too close to tell if one is within that margin. Signs are counted likewise. A percentage is null where the mean size is within the margin. Agreement between methods doesn't show that they're right.", "quantities": [{"quantity": "the barrier from the lowest earlier minimum on the surface to the saddle, in eV", "methods_and_checks": ["Plane-wave PAW DFT on slabs in the DFT code, with no zero-point terms. A learned potential proposed the structures, r²SCAN+rVV10 converged them, and any other method is a single point on those. This sort of step missed our check against measurements. Against 4 measured apparent activation energies, of silanes with silica's OH and of water with Al–CH₃, with zero-point terms added, r²SCAN+rVV10 was off by 0.27 eV on average (31% of their mean size), and too low in 2. On the same structures the error was 0.26 eV (30%) in HSE06-D3(BJ), 0.28 eV (33%) in rev-vdW-DF2, 0.48 eV (56%) in RPBE. Of 5 differences over 0.3 eV between those cases, r²SCAN+rVV10 had the right sign in 3, and was off by 0.45 eV (55%) on average. One reference was measured in supercritical CO₂, and one is our slope through two measured rates. No barrier of a metal precursor, or on a nitride, was checked. As a rough test of energies, one molecule's ligand exchanges in r²SCAN+rVV10 released this share of a whole cycle's measured heat, which includes the film's condensation: 72% for Al₂O₃. RPBE has no dispersion term, so can put a state that dispersion binds, as it does a large adsorbed molecule, far too high. The methods' agreement is therefore also counted without it."], "members": [{"member": "Hf", "note": "Its own record lists a doubt.", "r²SCAN+rVV10": 0.87, "HSE06-D3(BJ)": 0.87, "rev-vdW-DF2": 0.97, "RPBE": 1.76, "ωB97M-V": 0.92}, {"member": "Zr", "note": "Its own record lists a doubt.", "r²SCAN+rVV10": 0.76, "HSE06-D3(BJ)": 0.77, "rev-vdW-DF2": 0.76, "RPBE": 1.06, "ωB97M-V": 0.86}], "agreement": {"margin": 0.03, "all methods but RPBE": {"on_each_member's_sign": {"agree": 2, "disagree": 0}, "on_each_pair's_order": {"agree": 1, "disagree": 0}}, "all methods": {"on_each_member's_sign": {"agree": 2, "disagree": 0}, "on_each_pair's_order": {"agree": 1, "disagree": 0}}, "HSE06-D3(BJ) against r²SCAN+rVV10": {"on_each_member's_sign": {"agree": 2, "disagree": 0}, "on_each_pair's_order": {"agree": 1, "disagree": 0}, "mean_difference": 0.005, "mean_absolute_difference_as_percent_of_the_mean_size": 0.6, "mean_absolute_difference_in_changes_between_members_as_percent_of_their_mean_size": 9.1}, "rev-vdW-DF2 against r²SCAN+rVV10": {"on_each_member's_sign": {"agree": 2, "disagree": 0}, "on_each_pair's_order": {"agree": 1, "disagree": 0}, "mean_difference": 0.05, "mean_absolute_difference_as_percent_of_the_mean_size": 6.1, "mean_absolute_difference_in_changes_between_members_as_percent_of_their_mean_size": 90.9}, "ωB97M-V against r²SCAN+rVV10": {"on_each_member's_sign": {"agree": 2, "disagree": 0}, "on_each_pair's_order": {"agree": 1, "disagree": 0}, "mean_difference": 0.075, "mean_absolute_difference_as_percent_of_the_mean_size": 9.2, "mean_absolute_difference_in_changes_between_members_as_percent_of_their_mean_size": 45.5}, "RPBE against r²SCAN+rVV10": {"on_each_member's_sign": {"agree": 2, "disagree": 0}, "on_each_pair's_order": {"agree": 1, "disagree": 0}, "mean_difference": 0.595, "mean_absolute_difference_as_percent_of_the_mean_size": 73.0, "mean_absolute_difference_in_changes_between_members_as_percent_of_their_mean_size": 536.4}}}, {"quantity": "the largest rise on the whole way from the reactants to the products, any desorption included, in eV", "methods_and_checks": ["Plane-wave PAW DFT on slabs in the DFT code, with no zero-point terms. A learned potential proposed the structures, r²SCAN+rVV10 converged them, and any other method is a single point on those. This sort of step missed our check against measurements. Against 4 measured apparent activation energies, of silanes with silica's OH and of water with Al–CH₃, with zero-point terms added, r²SCAN+rVV10 was off by 0.27 eV on average (31% of their mean size), and too low in 2. On the same structures the error was 0.26 eV (30%) in HSE06-D3(BJ), 0.28 eV (33%) in rev-vdW-DF2, 0.48 eV (56%) in RPBE. Of 5 differences over 0.3 eV between those cases, r²SCAN+rVV10 had the right sign in 3, and was off by 0.45 eV (55%) on average. One reference was measured in supercritical CO₂, and one is our slope through two measured rates. No barrier of a metal precursor, or on a nitride, was checked. As a rough test of energies, one molecule's ligand exchanges in r²SCAN+rVV10 released this share of a whole cycle's measured heat, which includes the film's condensation: 72% for Al₂O₃. RPBE has no dispersion term, so can put a state that dispersion binds, as it does a large adsorbed molecule, far too high. The methods' agreement is therefore also counted without it."], "members": [{"member": "Hf", "note": "Its own record lists a doubt.", "r²SCAN+rVV10": 0.87, "HSE06-D3(BJ)": 0.87, "rev-vdW-DF2": 0.97, "RPBE": 2.4, "ωB97M-V": 0.92}, {"member": "Zr", "note": "Its own record lists a doubt.", "r²SCAN+rVV10": 0.76, "HSE06-D3(BJ)": 0.77, "rev-vdW-DF2": 0.76, "RPBE": 2.34, "ωB97M-V": 0.86}], "agreement": {"margin": 0.03, "all methods but RPBE": {"on_each_member's_sign": {"agree": 2, "disagree": 0}, "on_each_pair's_order": {"agree": 1, "disagree": 0}}, "all methods": {"on_each_member's_sign": {"agree": 2, "disagree": 0}, "on_each_pair's_order": {"agree": 1, "disagree": 0}}, "HSE06-D3(BJ) against r²SCAN+rVV10": {"on_each_member's_sign": {"agree": 2, "disagree": 0}, "on_each_pair's_order": {"agree": 1, "disagree": 0}, "mean_difference": 0.005, "mean_absolute_difference_as_percent_of_the_mean_size": 0.6, "mean_absolute_difference_in_changes_between_members_as_percent_of_their_mean_size": 9.1}, "rev-vdW-DF2 against r²SCAN+rVV10": {"on_each_member's_sign": {"agree": 2, "disagree": 0}, "on_each_pair's_order": {"agree": 1, "disagree": 0}, "mean_difference": 0.05, "mean_absolute_difference_as_percent_of_the_mean_size": 6.1, "mean_absolute_difference_in_changes_between_members_as_percent_of_their_mean_size": 90.9}, "ωB97M-V against r²SCAN+rVV10": {"on_each_member's_sign": {"agree": 2, "disagree": 0}, "on_each_pair's_order": {"agree": 1, "disagree": 0}, "mean_difference": 0.075, "mean_absolute_difference_as_percent_of_the_mean_size": 9.2, "mean_absolute_difference_in_changes_between_members_as_percent_of_their_mean_size": 45.5}, "RPBE against r²SCAN+rVV10": {"on_each_member's_sign": {"agree": 2, "disagree": 0}, "on_each_pair's_order": {"agree": 1, "disagree": 0}, "mean_difference": 1.55, "mean_absolute_difference_as_percent_of_the_mean_size": 190.8, "mean_absolute_difference_in_changes_between_members_as_percent_of_their_mean_size": 45.5}}}, {"quantity": "the saddle's energy from the gas, in eV", "methods_and_checks": ["Plane-wave PAW DFT on slabs in the DFT code, with no zero-point terms. A learned potential proposed the structures, r²SCAN+rVV10 converged them, and any other method is a single point on those. This sort of step missed our check against measurements. Against 4 measured apparent activation energies, of silanes with silica's OH and of water with Al–CH₃, with zero-point terms added, r²SCAN+rVV10 was off by 0.27 eV on average (31% of their mean size), and too low in 2. On the same structures the error was 0.26 eV (30%) in HSE06-D3(BJ), 0.28 eV (33%) in rev-vdW-DF2, 0.48 eV (56%) in RPBE. Of 5 differences over 0.3 eV between those cases, r²SCAN+rVV10 had the right sign in 3, and was off by 0.45 eV (55%) on average. One reference was measured in supercritical CO₂, and one is our slope through two measured rates. No barrier of a metal precursor, or on a nitride, was checked. As a rough test of energies, one molecule's ligand exchanges in r²SCAN+rVV10 released this share of a whole cycle's measured heat, which includes the film's condensation: 72% for Al₂O₃. RPBE has no dispersion term, so can put a state that dispersion binds, as it does a large adsorbed molecule, far too high. The methods' agreement is therefore also counted without it."], "members": [{"member": "Hf", "note": "Its own record lists a doubt.", "r²SCAN+rVV10": -0.11, "HSE06-D3(BJ)": -0.17, "rev-vdW-DF2": 0.14, "RPBE": 2.4, "ωB97M-V": -0.12}, {"member": "Zr", "note": "Its own record lists a doubt.", "r²SCAN+rVV10": -0.16, "HSE06-D3(BJ)": -0.21, "rev-vdW-DF2": 0.08, "RPBE": 2.34, "ωB97M-V": -0.16}], "agreement": {"margin": 0.03, "all methods but RPBE": {"on_each_member's_sign": {"agree": 0, "disagree": 2}, "on_each_pair's_order": {"agree": 1, "disagree": 0}}, "all methods": {"on_each_member's_sign": {"agree": 0, "disagree": 2}, "on_each_pair's_order": {"agree": 1, "disagree": 0}}, "HSE06-D3(BJ) against r²SCAN+rVV10": {"on_each_member's_sign": {"agree": 2, "disagree": 0}, "on_each_pair's_order": {"agree": 1, "disagree": 0}, "mean_difference": -0.055, "mean_absolute_difference_as_percent_of_the_mean_size": 40.7, "mean_absolute_difference_in_changes_between_members_as_percent_of_their_mean_size": 20.0}, "rev-vdW-DF2 against r²SCAN+rVV10": {"on_each_member's_sign": {"agree": 0, "disagree": 2}, "on_each_pair's_order": {"agree": 1, "disagree": 0}, "mean_difference": 0.245, "mean_absolute_difference_as_percent_of_the_mean_size": 181.5, "mean_absolute_difference_in_changes_between_members_as_percent_of_their_mean_size": 20.0}, "ωB97M-V against r²SCAN+rVV10": {"on_each_member's_sign": {"agree": 2, "disagree": 0}, "on_each_pair's_order": {"agree": 1, "disagree": 0}, "mean_difference": -0.005, "mean_absolute_difference_as_percent_of_the_mean_size": 3.7, "mean_absolute_difference_in_changes_between_members_as_percent_of_their_mean_size": 20.0}, "RPBE against r²SCAN+rVV10": {"on_each_member's_sign": {"agree": 0, "disagree": 2}, "on_each_pair's_order": {"agree": 1, "disagree": 0}, "mean_difference": 2.5, "mean_absolute_difference_as_percent_of_the_mean_size": 1855.6, "mean_absolute_difference_in_changes_between_members_as_percent_of_their_mean_size": 20.0}}}, {"quantity": "the adsorption energy, in eV", "methods_and_checks": ["Plane-wave PAW DFT on slabs in the DFT code, with no zero-point terms. A learned potential proposed the structures, r²SCAN+rVV10 converged them, and any other method is a single point on those. This sort of step missed our check against measurements. Against 4 measured apparent activation energies, of silanes with silica's OH and of water with Al–CH₃, with zero-point terms added, r²SCAN+rVV10 was off by 0.27 eV on average (31% of their mean size), and too low in 2. On the same structures the error was 0.26 eV (30%) in HSE06-D3(BJ), 0.28 eV (33%) in rev-vdW-DF2, 0.48 eV (56%) in RPBE. Of 5 differences over 0.3 eV between those cases, r²SCAN+rVV10 had the right sign in 3, and was off by 0.45 eV (55%) on average. One reference was measured in supercritical CO₂, and one is our slope through two measured rates. No barrier of a metal precursor, or on a nitride, was checked. As a rough test of energies, one molecule's ligand exchanges in r²SCAN+rVV10 released this share of a whole cycle's measured heat, which includes the film's condensation: 72% for Al₂O₃. RPBE has no dispersion term, so can put a state that dispersion binds, as it does a large adsorbed molecule, far too high. The methods' agreement is therefore also counted without it."], "members": [{"member": "Hf", "note": "Its own record lists a doubt.", "r²SCAN+rVV10": -0.98, "HSE06-D3(BJ)": -1.04, "rev-vdW-DF2": -0.83, "RPBE": 0.64, "ωB97M-V": -1.04}, {"member": "Zr", "note": "Its own record lists a doubt.", "r²SCAN+rVV10": -0.92, "HSE06-D3(BJ)": -0.98, "rev-vdW-DF2": -0.67, "RPBE": 1.28, "ωB97M-V": -1.01}], "agreement": {"margin": 0.03, "all methods but RPBE": {"on_each_member's_sign": {"agree": 2, "disagree": 0}, "on_each_pair's_order": {"agree": 0, "disagree": 0, "too_close_to_tell": 1}}, "all methods": {"on_each_member's_sign": {"agree": 0, "disagree": 2}, "on_each_pair's_order": {"agree": 0, "disagree": 0, "too_close_to_tell": 1}}, "HSE06-D3(BJ) against r²SCAN+rVV10": {"on_each_member's_sign": {"agree": 2, "disagree": 0}, "on_each_pair's_order": {"agree": 1, "disagree": 0}, "mean_difference": -0.06, "mean_absolute_difference_as_percent_of_the_mean_size": 6.3, "mean_absolute_difference_in_changes_between_members_as_percent_of_their_mean_size": 0.0}, "rev-vdW-DF2 against r²SCAN+rVV10": {"on_each_member's_sign": {"agree": 2, "disagree": 0}, "on_each_pair's_order": {"agree": 1, "disagree": 0}, "mean_difference": 0.2, "mean_absolute_difference_as_percent_of_the_mean_size": 21.1, "mean_absolute_difference_in_changes_between_members_as_percent_of_their_mean_size": 166.7}, "ωB97M-V against r²SCAN+rVV10": {"on_each_member's_sign": {"agree": 2, "disagree": 0}, "on_each_pair's_order": {"agree": 0, "disagree": 0, "too_close_to_tell": 1}, "mean_difference": -0.075, "mean_absolute_difference_as_percent_of_the_mean_size": 7.9, "mean_absolute_difference_in_changes_between_members_as_percent_of_their_mean_size": 50.0}, "RPBE against r²SCAN+rVV10": {"on_each_member's_sign": {"agree": 0, "disagree": 2}, "on_each_pair's_order": {"agree": 1, "disagree": 0}, "mean_difference": 1.91, "mean_absolute_difference_as_percent_of_the_mean_size": 201.1, "mean_absolute_difference_in_changes_between_members_as_percent_of_their_mean_size": 966.7}}}, {"quantity": "the reaction energy, in eV", "methods_and_checks": ["Plane-wave PAW DFT on slabs in the DFT code, with no zero-point terms. A learned potential proposed the structures, r²SCAN+rVV10 converged them, and any other method is a single point on those. This sort of step missed our check against measurements. Against 4 measured apparent activation energies, of silanes with silica's OH and of water with Al–CH₃, with zero-point terms added, r²SCAN+rVV10 was off by 0.27 eV on average (31% of their mean size), and too low in 2. On the same structures the error was 0.26 eV (30%) in HSE06-D3(BJ), 0.28 eV (33%) in rev-vdW-DF2, 0.48 eV (56%) in RPBE. Of 5 differences over 0.3 eV between those cases, r²SCAN+rVV10 had the right sign in 3, and was off by 0.45 eV (55%) on average. One reference was measured in supercritical CO₂, and one is our slope through two measured rates. No barrier of a metal precursor, or on a nitride, was checked. As a rough test of energies, one molecule's ligand exchanges in r²SCAN+rVV10 released this share of a whole cycle's measured heat, which includes the film's condensation: 72% for Al₂O₃. RPBE has no dispersion term, so can put a state that dispersion binds, as it does a large adsorbed molecule, far too high. The methods' agreement is therefore also counted without it."], "members": [{"member": "Hf", "note": "Its own record lists a doubt. In RPBE another of its products lies lower.", "r²SCAN+rVV10": -0.71, "HSE06-D3(BJ)": -0.83, "rev-vdW-DF2": -0.52, "RPBE": 0.72, "ωB97M-V": -0.87}, {"member": "Zr", "note": "Its own record lists a doubt. In RPBE another of its products lies lower.", "r²SCAN+rVV10": -0.74, "HSE06-D3(BJ)": -0.84, "rev-vdW-DF2": -0.55, "RPBE": 0.73, "ωB97M-V": -0.89}], "agreement": {"margin": 0.03, "all methods but RPBE": {"on_each_member's_sign": {"agree": 2, "disagree": 0}, "on_each_pair's_order": {"agree": 0, "disagree": 0, "too_close_to_tell": 1}}, "all methods": {"on_each_member's_sign": {"agree": 0, "disagree": 2}, "on_each_pair's_order": {"agree": 0, "disagree": 0, "too_close_to_tell": 1}}, "HSE06-D3(BJ) against r²SCAN+rVV10": {"on_each_member's_sign": {"agree": 2, "disagree": 0}, "on_each_pair's_order": {"agree": 0, "disagree": 0, "too_close_to_tell": 1}, "mean_difference": -0.11, "mean_absolute_difference_as_percent_of_the_mean_size": 15.2, "mean_absolute_difference_in_changes_between_members_as_percent_of_their_mean_size": 66.7}, "rev-vdW-DF2 against r²SCAN+rVV10": {"on_each_member's_sign": {"agree": 2, "disagree": 0}, "on_each_pair's_order": {"agree": 0, "disagree": 0, "too_close_to_tell": 1}, "mean_difference": 0.19, "mean_absolute_difference_as_percent_of_the_mean_size": 26.2, "mean_absolute_difference_in_changes_between_members_as_percent_of_their_mean_size": 0.0}, "ωB97M-V against r²SCAN+rVV10": {"on_each_member's_sign": {"agree": 2, "disagree": 0}, "on_each_pair's_order": {"agree": 0, "disagree": 0, "too_close_to_tell": 1}, "mean_difference": -0.155, "mean_absolute_difference_as_percent_of_the_mean_size": 21.4, "mean_absolute_difference_in_changes_between_members_as_percent_of_their_mean_size": 33.3}, "RPBE against r²SCAN+rVV10": {"on_each_member's_sign": {"agree": 0, "disagree": 2}, "on_each_pair's_order": {"agree": 0, "disagree": 0, "too_close_to_tell": 1}, "mean_difference": 1.45, "mean_absolute_difference_as_percent_of_the_mean_size": 200.0, "mean_absolute_difference_in_changes_between_members_as_percent_of_their_mean_size": 133.3}}}]}